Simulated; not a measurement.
{"formula": "AcCrO4Br", "space_group": "C2/m", "property": "relaxed structure and formation energy", "method": {"name": "r²SCAN", "program": "dft", "known_error": "On oxides and halides in our tests, it missed measured formation enthalpies by 0.07 eV per atom and volumes by 1% on average."}, "notes": ["A learned potential took the relaxation's first steps, and DFT finished it. No distortion of lower symmetry was looked for, except any that an order of spins or orbitals brings, so the crystal may be unstable against one.", "The values with spin–orbit coupling rest on a further run, with no atom moved. All the others leave it out.", "The hull is built from a list of measured and predicted phases of these elements, in the same method. Most of those were relaxed by a learned potential and then loosely by DFT, which in a few left the potential's cell as it was.", "In our tests the cohesive energies of 22 transition metals missed by 0.4 eV per atom on average, and a compound carries its elements' errors in proportion.", "A label such as O1 counts that element's sites, in the structure's order.", "Our list of phases has no other structure of this formula, so none was compared.", "Actinium has no stable isotope, so this crystal is radioactive.", "The gap in r²SCAN is typically 20 to 30% too narrow, by our tests."], "structure": {"cell": {"a": 10.743, "b": 7.556, "c": 7.072, "beta": 103.22}, "sites": [["Cr", "4i", 0.135, 0, 0.256], ["Ac", "4i", 0.2637, 0, 0.8557], ["Br", "4i", 0.471, 0, 0.2458], ["O", "4i", 0.0178, 0, 0.7632], ["O", "4i", 0.2076, 0, 0.4838], ["O", "8j", 0.1776, 0.1724, 0.1383]], "relaxed_in": "r²SCAN", "before_relaxation": {"source": "a calculated one from the Alexandria database", "space_group": "C2/m", "cell": {"a": 10.814, "b": 7.647, "c": 7.129, "beta": 103.59}, "sites": [["Cr", "4i", 0.1365, 0, 0.2584], ["Ac", "4i", 0.2649, 0, 0.8598], ["Br", "4i", 0.4744, 0, 0.2453], ["O", "4i", 0.0184, 0, 0.7656], ["O", "4i", 0.208, 0, 0.4897], ["O", "8j", 0.1811, 0.1731, 0.1415]]}}, "values": {"formation_energy_eV_per_atom": -2.512, "energy_above_hull_meV_per_atom": 0, "cohesive_energy_eV_per_atom": 5.33, "band_gap_eV": 1.3, "gap_is_direct": false, "least_direct_gap_eV": 1.38, "density_g_per_cm3": 5.03, "volume_Å3_per_atom": 19.96, "magnetic_order": "none", "formation_energy_with_spin_orbit_eV_per_atom": -2.509, "band_gap_with_spin_orbit_eV": 1.27, "least_direct_gap_with_spin_orbit_eV": 1.35, "dimensions_of_bonding": 3, "is_polar": false, "nearest_neighbours_Å": {"Cr–O": 1.62, "Ac–O": 2.55, "Ac–Br": 3.09}, "neighbours": {"Cr": "4 O (2 at 1.62 and 2 at 1.67 Å) [CrO₄ tetrahedron, angles 103 to 112°]", "Ac": "6 O at 2.55 to 2.72 Å and 2 Br at 3.09 and 3.12 Å", "Br": "2 Ac at 3.09 and 3.12 Å (108° apart)", "O1": "1 Cr at 1.62 Å and 1 Ac at 2.57 Å", "O2": "1 Cr at 1.62 Å and 1 Ac at 2.56 Å", "O3": "1 Cr at 1.67 Å and 2 Ac at 2.55 and 2.72 Å"}, "shortest_distances_of_other_pairs_Å": {"Cr–Ac": 3.42}, "lowest_mixture_of_other_formulas": [{"formula": "Ac2Cr3O12", "space_group": "Fddd", "share_of_atoms": 0.809, "formation_energy_eV_per_atom": -2.511, "structure_is_by_analogy": true}, {"formula": "AcBr3", "space_group": "P6_3/m", "share_of_atoms": 0.191, "formation_energy_eV_per_atom": -2.4, "structure_is_from": "the Materials Project"}], "energy_above_that_mixture_meV_per_atom": -22}, "notes_on_the_results": {"notes": ["Through its 4 O, Cr shares an edge with 1 Ac, and corners with 4 Ac. Through its 2 Br and 6 O, Ac shares edges with 1 Cr and 3 Ac, and corners with 4 Cr.", "The formation energy is relative to antiferromagnetic bcc Cr, fcc Ac, solid Br₂ and O₂ molecules.", "No moments survive from a start with parallel spins.", "The band gap is indirect, from the zone-boundary point k = (1, 0, 0) to a point near k = (0.35, 0.38, −0.54). The least direct gap lies at a point near k = (0.41, 0.38, 0.01). Here k is in the reciprocal axes of the conventional cell."]}, "run_times": {"relaxation_and_ground_state": ["The learned potential PET-OMat, first guess at the structure, which DFT may not use (14 atoms): 11 s on 4 vCPUs (AMD EPYC).", "r²SCAN single point, 3 runs (14 atoms): from 15 s (24 k-points) to 59 s (30 k-points, spin-polarised) on 4 vCPUs (Intel Xeon), summing to 1.9 min.", "r²SCAN relaxation (14 atoms, 30 k-points, 6 steps): 79 s on 4 vCPUs (Intel Xeon).", "r²SCAN single point with band energies (14 atoms, 30 k-points, bands at 78 k-points): 15 s on 16 vCPUs (Intel Xeon).", "r²SCAN single point with band energies, 2 runs (14 atoms, 30 k-points): 19 s (bands at 15 k-points) and 31 s (bands at 39 k-points) on 4 vCPUs (Intel Xeon).", "r²SCAN+SOC single point with band energies (14 atoms, 24 k-points, bands at 13 k-points): 49 s on 16 vCPUs (Intel Xeon).", "Together these used 34 vCPU-minutes."]}}